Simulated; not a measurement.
{"formula": "K3Ce3InSe8", "space_group": "R-3m", "property": "magnetic ground state among collinear orders", "method": {"name": "r²SCAN+rVV10", "program": "dft", "known_error": "On compounds of Ce, Yb and the actinides in our tests, it told rightly whether a magnet has a net moment or is an antiferromagnet in 29 of 41, and gave moments to 30 of 43 that have no magnetic order. Its competing phases and elements may have used any of our builds. Put on one zero, their energies agreed within 0.13 meV per atom in nine of ten, but about one magnetic run in fifty ended in another state."}, "notes": ["The moments are spins alone, and a site's is that within a sphere whose radius is about 0.4 of its atom's shortest bond.", "The polarisation is averaged over about 0.1 eV.", "r²SCAN leaves the 4f electron of trivalent Ce at the Fermi level, which can make an insulator a metal. A partly filled 4f shell has several states in r²SCAN, and a calculation can end in one that is up to 0.1 eV per atom above the lowest.", "r²SCAN+rVV10 can give a metal moments that are too large, or that the real one lacks, and can choose the wrong order.", "The moment on Ce is the spin alone, without the orbital moment, which opposes the spin and is usually larger."], "caution": "Some of these results are doubtful; see the notes after them.", "values": {"magnetic_order": "ferromagnetic", "kind_of_order_is_decided_in_this_method": false, "net_moment_μB_per_formula_unit": 2.0, "magnetisation_T": 0.049, "site_moments_μB": {"Ce": 0.73}, "spin_polarisation_at_fermi_level_percent": 100, "whole_band_gap_of_the_insulating_spin_eV": 1.38, "list_of_orders": [{"order": "spins opposed in 2/3 of the Ce–Ce pairs at 4.22 Å, 1/3 at 7.32 Å and 1/3 at 8.04 Å", "energy_meV_per_magnetic_atom": -75}, {"order": "spins opposed in 2/3 of the Ce–Ce pairs at 4.22 Å, 2/3 at 7.32 Å and 2/3 at 8.04 Å", "energy_meV_per_magnetic_atom": -75}, {"order": "parallel spins", "energy_meV_per_magnetic_atom": 0}, {"order": "spins opposed in 2/3 of the Ce–Ce pairs at 4.22 Å, 2/3 at 7.32 Å and 1/3 at 8.04 Å", "energy_meV_per_magnetic_atom": 1.9}]}, "structure": {"cell": {"a": 8.449, "c": 22.993}, "sites": [["K", "9d", 0.5, 0, 0.5], ["Ce", "9e", 0.5, 0, 0], ["In", "3a", 0, 0, 0], ["Se", "6c", 0, 0, 0.2626], ["Se", "18h", 0.161, 0.839, 0.068]], "relaxed_in": "r²SCAN+rVV10", "starting_structure": "a calculated one from the Alexandria database"}, "ground_state": {"method": "r²SCAN+rVV10", "program": "dft", "energy_above_hull_meV_per_atom": 60}, "notes_on_the_results": {"notes": ["By their coarse meshes of k-points, the list's energies can be several meV off.", "The magnetic order is undecided, since the lowest states are too close to rank with confidence. One of them has opposed spins and no net moment, and the values are for another.", "This is the lowest state found from six collinear starts. The list's distances and energies, per Ce, are from rougher runs with fewer k-points, on the structure relaxed from parallel spins. With the full k-points, and relaxed only where that promised a gain, the best other state lies 1.9 meV per Ce higher. The list leaves out further states, from +76 up.", "The rougher runs and the final ones disagree by far more than their k-points explain, so they probably reached different fillings of the orbitals. So the differences from parallel spins in the list aren't couplings of the spins, and the order is in doubt.", "The ground state's Fermi level lies less than 0.1 eV above a gap of about 0.8 eV, with 2 electrons between them for every 15 atoms, and less than 0.1 eV below a gap of about 0.5 eV, with 1 hole between them for every 15 atoms. It is a half-metal, with its gap in the minority spin."]}}